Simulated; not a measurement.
{"formula": "Ag6AlF12", "space_group": "R-3", "property": "magnetocrystalline anisotropy and orbital moments", "method": {"name": "r²SCAN with spin–orbit coupling, by second variation with a local stand-in for r²SCAN's exchange–correlation kernel in the spins' response", "program": "dft", "known_error": "On 20 ferromagnetic metals in our tests, given their measured structures and orders, it had the measured easy direction for 15 and the anisotropy constant within a factor of two for 10, but another order can reverse its sign."}, "notes": ["These values belong to the calculated collinear order, which may well not be the real one, and another order would have others.", "The finest k-mesh has 1,280 points, with 148 empty bands and a smearing of 0.1 eV.", "An element's sites are numbered as they come in the structure.", "The remaining notes are on the crystal's structure and ground state.", "Without a U, r²SCAN can turn an insulating oxide or halide with moments into a metal.", "r²SCAN can give a metal moments that are too large, or that the real one lacks, and can choose the wrong order."], "caution": "The crystal's structure or ground state is in some doubt; see the notes after the results.", "values": {"anisotropy_constant_MJ_per_m3": null}, "structure": {"cell": {"a": 9.65, "c": 9.801}, "sites": [["Ag", "18f", 0.0482, 0.2598, 0.6595], ["Al", "3a", 0, 0, 0], ["F", "18f", 0.0328, 0.2224, 0.3948], ["F", "18f", 0.0678, 0.1792, 0.8971]], "relaxed_in": "r²SCAN", "starting_structure": "a calculated one from the Alexandria database"}, "ground_state": {"method": "r²SCAN", "program": "dft", "energy_above_hull_meV_per_atom": 10, "magnetic_order": "ferromagnetic", "kind_of_order_is_decided_in_this_method": false}, "notes_on_the_results": {"notes": ["None of the figures below is given as a value, since it is an oxide or a halide that comes out as a metal, which is often false and then spoils the anisotropy.", "Spin–orbit coupling is added to the collinear state by second variation. In r²SCAN the spin moments within atomic spheres are Ag 0.32, F1 0.15 μB. The net spin moment gives μ₀M = 0.13 T.", "The spins come out lying in the plane at right angles to c. Along c they cost 0.053 meV per magnetic atom more, so K = −0.195 MJ/m³, to within about 0.218 from the k-points and their smearing.", "Orbital moments within atomic spheres, in second variation, with the spins along c and then along a, and positive where parallel to the atom's spin: Ag 0.122 and 0.058; F1 −0.015 and −0.005 μB.", "The remaining notes are on the crystal's structure and ground state.", "The magnetic order is undecided, since the lowest states are too close to rank with confidence."]}, "run_times": {"this_property": ["r²SCAN single point with force-theorem magnetic anisotropy, 2 runs (19 atoms, 160 k-points, spin-polarised): 52 s and 2.8 min (1,280-point k-mesh for the non-self-consistent bands) on 16 vCPUs (AMD EPYC).", "pymatgen, Ewald sums of magnetic dipoles: 1 s on 4 vCPUs (AMD EPYC).", "Together these used 59 vCPU-minutes."]}}